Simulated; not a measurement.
{"formula": "La2ScMg", "space_group": "Imm2", "property": "relaxed structure and formation energy", "method": {"name": "r²SCAN", "program": "dft", "known_error": "On alloys and other crystals with few anions or none in our tests, it missed measured formation enthalpies by 0.05 eV per atom and volumes by 1.5% on average. Its competing phases and elements may have used any of our builds. Put on one zero, their energies agreed within 0.13 meV per atom in nine of ten, but about one magnetic run in fifty ended in another state."}, "notes": ["A learned potential took the relaxation's first steps, and DFT finished it. No distortion of lower symmetry was looked for, except any that an order of spins or orbitals brings, so the crystal may be unstable against one.", "The hull is built from a list of measured and predicted phases of these elements, in the same method. Most of those were relaxed by a learned potential and then loosely by DFT, which in a few left the potential's cell as it was.", "In our tests the cohesive energies of 22 transition metals missed by 0.4 eV per atom on average, and a compound carries its elements' errors in proportion.", "The states at the Fermi level are averaged over about 0.1 eV.", "A label such as La1 counts that element's sites, in the structure's order.", "The formation energy is relative to double hcp La, hcp Sc (ferromagnetic in r²SCAN, unlike the real metal; the moments lower that metal by about 40 meV per Sc atom) and hcp Mg.", "Our list of phases has no other structure of this formula, so none was compared."], "caution": "Some of these results are doubtful; see the notes after them.", "values": {"formation_energy_eV_per_atom": -0.004, "energy_above_hull_meV_per_atom": 65, "cohesive_energy_eV_per_atom": 3.4, "band_gap_eV": 0.0, "states_at_fermi_level_per_eV_per_atom": 1.13, "unenhanced_sommerfeld_coefficient_mJ_per_K2_per_mol_of_atoms": 2.65, "density_g_per_cm3": 4.67, "volume_Å3_per_atom": 30.84, "magnetic_order": "antiferromagnetic", "kind_of_order_is_decided_in_this_method": false, "net_moment_μB_per_formula_unit": 0.0, "dimensions_of_bonding": 3, "is_polar": true, "nearest_neighbours_Å": {"Sc–Mg": 3.07, "La–Mg": 3.43}, "neighbours": {"La1": "2 Mg at 3.43 Å, 4 Sc at 3.45 Å and 6 La (2 at 3.64 and 4 at 3.83 Å)", "La2": "4 Mg at 3.43 Å, 4 Sc (2 at 3.57 and 2 at 3.89 Å) and 6 La (2 at 3.64 and 4 at 3.83 Å)", "Sc": "2 Mg at 3.07 Å (77° apart), 8 La (4 at 3.45, 2 at 3.57 and 2 at 3.89 Å) and 2 Sc at 3.83 Å", "Mg": "2 Sc at 3.07 Å (77° apart) and 6 La at 3.43 Å"}, "shortest_distances_of_other_pairs_Å": {"Mg–Mg": 3.83}, "lowest_mixture_of_other_formulas": [{"formula": "La4Mg", "space_group": "I4/mmm", "share_of_atoms": 0.417, "formation_energy_eV_per_atom": -0.065, "structure_is_from": "the Materials Project"}, {"formula": "LaMg", "space_group": "Pm-3m", "share_of_atoms": 0.333, "formation_energy_eV_per_atom": -0.125, "structure_is_from": "the Materials Project"}, {"formula": "Sc", "share_of_atoms": 0.25}], "energy_above_that_mixture_meV_per_atom": 65}, "structure": {"cell": {"a": 3.834, "b": 5.667, "c": 11.354}, "sites": [["La", "2a", 0, 0, 0], ["La", "2b", 0, 0.5, 0.2274], ["Sc", "2a", 0, 0, 0.4616], ["Mg", "2b", 0, 0.5, 0.7505]], "relaxed_in": "r²SCAN", "before_relaxation": {"source": "a calculated one from the Alexandria database", "space_group": "Imm2", "cell": {"a": 3.788, "b": 5.668, "c": 11.372}, "sites": [["La", "2a", 0, 0, 0], ["La", "2b", 0, 0.5, 0.2293], ["Sc", "2a", 0, 0, 0.4647], ["Mg", "2b", 0, 0.5, 0.7512]]}}, "notes_on_the_results": {"notes": ["The magnetic order is undecided, since the lowest states are too close to rank with confidence. Only some starts reach its moments, and DFT often gives such a metal moments that the real one lacks, so this one's may not be real."]}, "run_times": {"relaxation_and_ground_state": ["The learned potential PET-MAD, first guess at the structure, which DFT may not use (4 atoms): 10 s on 4 vCPUs (AMD EPYC).", "r²SCAN single point, 14 runs: from 12 s (4 atoms, 360 k-points, light settings) to 58 s (8 atoms, 180 k-points, spin-polarised, light settings) on 4 vCPUs (Intel Xeon), summing to 7.5 min.", "r²SCAN single point, 4 runs (8 atoms, spin-polarised): from 15 s (216 k-points, light settings) to 2.7 min (960 k-points) on 16 vCPUs, summing to 3.9 min.", "r²SCAN relaxation, 4 runs (4 atoms, 5 steps): from 15 s (320 k-points, spin-polarised) to 31 s (1,728 k-points) on 16 vCPUs, summing to 1.8 min.", "r²SCAN single point with band energies (8 atoms, 960 k-points, bands at 282 k-points, spin-polarised): 3.3 min on 16 vCPUs (Intel Xeon).", "Together these used 2.9 vCPU-hours."]}}